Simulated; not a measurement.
{"formula": "Mn2InCr3Se8", "space_group": "R-3m", "property": "Bader charges", "method": {"name": "r²SCAN, with Bader's analysis of the density", "program": "our DFT code", "known_error": "In our tests on over 100 crystals, our DFT code's and VASP's mean charges of an element differed by 0.01 e in the median, and by about 0.3 e at most, in perchlorates, where our DFT code's match a calculation with all the electrons."}, "notes": ["A Bader charge is not an oxidation state: in a salt it's usually smaller, and in an alloy it also counts how the atoms share the space.", "Our own script averages the atoms' charges, and gives any maximum of the density on a bond between two like atoms of a non-metal or metalloid to those atoms.", "The remaining notes are on the crystal's structure and ground state.", "r²SCAN can choose the wrong magnetic order, or give one to a crystal that really has none."], "caution": "The crystal's structure or ground state is in some doubt; see the notes after the results.", "values": {"mean_charges_e": {"Mn": 1.15, "In": 1.26, "Cr": 1.29, "Se": -0.93}, "mean_basin_volumes_Å3": {"Mn": 15.7, "In": 16.1, "Cr": 11.0, "Se": 29.5}}, "structure": {"cell": {"a": 7.613, "c": 18.903}, "sites": [["Mn", "6c", 0, 0, 0.3738], ["In", "3a", 0, 0, 0], ["Cr", "9d", 0.5, 0, 0.5], ["Se", "6c", 0, 0, 0.239], ["Se", "18h", 0.1578, 0.8422, 0.0922]], "relaxed_in": "r²SCAN", "starting_structure": "a calculated one, made by putting other elements into a structure from the Materials Project or the Crystallography Open Database and relaxing it with the learned potential PET-OMat"}, "ground_state": {"method": "r²SCAN", "program": "our DFT code", "energy_above_hull_meV_per_atom": 19, "magnetic_order": "ferromagnetic"}, "notes_on_the_results": {"notes": ["The remaining notes are on the crystal's structure and ground state.", "The gap depends on the magnetic order: on the k-points of the final runs in r²SCAN, an order with opposed spins at +2.7 meV per Mn or Cr atom has a gap about 0.5 eV wider than the given order's.", "Without a U, the gap in r²SCAN of a compound with moments on an open d shell can be several times too narrow."]}, "run_times": {"this_property": ["Our DFT code, r²SCAN single point with Bader charges (14 atoms, 128 k-points, spin-polarised): 98 s on 4 vCPUs (AMD EPYC)."]}}